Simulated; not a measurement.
{"formula": "CaSnF6", "space_group": "Fm-3m", "property": "doping limits", "method": {"name": "r²SCAN supercells of the charged native defects, at one k-point, corrected for their size, and set against HSE06's band edges", "program": "VASP 6.6.1, with our DFT code for the band edges and the permittivity, and pydefect 0.10.1 for the correction", "known_error": "Where two crystals' limits differed by 0.75 eV or more, the one with the lower value had reached the higher measured carrier density in 26 of 26 p-type pairs, mostly against three oxides, and 36 of 47 n-type ones, and in wide gaps the limits can be too hopeful by 0.7 eV or more."}, "notes": ["A limit is the Fermi level at which the first of these native defects costs nothing, and says nothing of whether a dopant dissolves or is shallow. The growth may be as rich in F as the element is at 0 K, and isn't limited by the hot gas.", "The remaining notes are on the crystal's structure and ground state.", "The gap of a halide in r²SCAN is typically 25 to 35% too narrow, by our tests."], "caution": "Some of these results are doubtful; see the notes after them.", "structure": {"cell": {"a": 8.427}, "sites": [["Ca", "4a", 0, 0, 0], ["Sn", "4b", 0.5, 0.5, 0.5], ["F", "24e", 0.2664, 0, 0]], "relaxed_in": "r²SCAN", "starting_structure": "a calculated one from the Materials Project"}, "values": {"host_band_gap_eV": 8.1, "p_type_limit_above_valence_band_eV": null, "n_type_limit_below_conduction_band_eV": 1.14, "growth_for_these_limits": "the best for each doping", "are_only_lower_bounds": true}, "ground_state": {"method": "r²SCAN", "program": "our DFT code", "energy_above_hull_meV_per_atom": 0, "magnetic_order": "none"}, "notes_on_the_results": {"notes": ["The limits are from vacancies of Ca, Sn and F; the vacancy of a whole SnF₆ ion; interstitial Ca, Sn and F; the antisites F on Ca, F on Sn, Ca on F, Sn on F, Sn on Ca and Ca on Sn. Net charges are in brackets, with any spin. With its electrons paired, each is taken at its usual charges, or, if it has none, at growing charges of both signs, up to one that is too great for it, and beyond 4 only as far as its ions' full charges lead. Unpaired electrons are tried where one of those states has a level for them. A listed state needn't be the defect's stable one anywhere in the gap, and at a high charge may include carriers that the host traps beside it. No molecular ion was calculated as an interstitial. The supercell has 48 atoms, and its images lie 10.3 Å apart. There, at one mean-value k-point, away from Γ, VASP relaxed 71 defect structures with PBEsol, and then, with r²SCAN, each defect's best at each charge that it held. A relaxation stops, often at its first step in the second functional, once it is predicted to gain under 4 meV more in the first or 8 meV in the second, and that gain is counted. One that runs out of steps may have up to 50 meV left. The size correction (after Kumagai and Oba) uses a static permittivity of 4.4.", "Aligned by the mean electrostatic potential, HSE06's valence-band top lies 1.12 eV below r²SCAN's, and its conduction-band bottom 0.28 eV above r²SCAN's, whose gap is 6.69 eV with the supercell's settings. These values leave out spin–orbit coupling, which hardly changes the ground state's gap. The chemical potentials are bounded by the crystal's competing phases, calculated in our DFT code with r²SCAN at 0 K. Any lower form of its own formula is ignored.", "p-type limit: not settled, since the whole cell rearranged around F on Sn (3+), which might pin first. The structures that did settle put it at 0.87 eV or more, counted from the valence-band top into the gap. With the Fermi level at that value, Sn on Ca (2+) and interstitial Ca (2+) cost nothing. This is with chemical potentials, counted from the elements at 0 K, of −12.88 eV for Ca, −13.67 eV for Sn and 0.00 eV for F, in equilibrium with F₂.", "In that growth, with the Fermi level at the valence-band top, the formation energies, in the order in which the donors would pin it, are −1.75 eV for Sn on Ca (2+), −1.75 eV for interstitial Ca (2+), −0.58 eV for the SnF₆ vacancy (2+), −0.24 eV for interstitial F (+), −0.70 eV for Ca on F (3+), 0.03 eV for the F vacancy (+), 1.28 eV for F on Ca (2+, spin 3/2), 2.96 eV for Ca on F (2+, spin 1/2), 5.40 eV for Sn on F (3+), 1.83 eV for F on Ca (+, spin 1), 4.50 eV for interstitial Sn (2+), 2.70 eV for Sn on Ca (+, spin 1/2), 9.03 eV for Sn on F (2+, spin 1/2), 9.75 eV for interstitial Sn (+, spin 1/2) and 12.74 eV for Sn on F (+). For interstitial Ca (+), interstitial Sn (4+), interstitial Sn (3+), Ca on F (+), a lower form of Sn on F (3+), Sn on F (5+) and Sn on F (4+) there is only a rough estimate from PBEsol, by which each would pin the Fermi level later. Sn on Ca (2+) has 6 F at 1.99 Å, where Ca had 6 F at 2.25 Å.", "n-type limit: 1.14 eV, counted from the conduction-band bottom into the gap. With the Fermi level there, interstitial F (−) costs nothing. This is in the growth that favours n-type doping most, with chemical potentials, counted from the elements at 0 K, of −6.17 eV for Ca, −0.69 eV for Sn and −3.28 eV for F, in equilibrium with solid CaF₂ from the Materials Project and solid CaSn₂F₆ from the Materials Project.", "In that growth, with the Fermi level at the conduction-band bottom, the formation energies, in the order in which the acceptors would pin it, are −1.14 eV for interstitial F (−), −0.91 eV for the Ca vacancy (2−), 0.03 eV for the F vacancy (−), 0.40 eV for Ca on Sn (2−), 4.18 eV for F on Ca (3−), 3.04 eV for F on Ca (2−, spin 1/2), 6.66 eV for F on Sn (3−), 3.12 eV for Sn on F (−, spin 1), 4.19 eV for the Ca vacancy (−, spin 1/2), 4.46 eV for Ca on Sn (−, spin 1/2), 9.75 eV for F on Sn (2−, spin 1/2), 7.24 eV for F on Ca (−) and 14.24 eV for F on Sn (−, spin 1). Where a defect costs more at a greater charge, by these energies it never takes that charge with the Fermi level in the gap. For the Sn vacancy (4−), a lower form of F on Ca (3−), F on Sn (5−), F on Sn (4−), Ca on F (−), Ca on F (3−), a lower form of Sn on F (−, spin 1), Sn on F (3−) and Sn on F (2−) there is only a rough estimate from PBEsol, by which each would pin the Fermi level later. Interstitial F (−) has 1 Sn at 2.06 Å, 1 Ca at 2.30 Å and 2 F at 2.37 to 2.44 Å, and one F atom has moved 1.2 Å away from it.", "HSE06 often falls short in a gap this wide. DD-RSH-CAM, a hybrid whose exact exchange follows the crystal's screening in r²SCAN, puts the band edges 13.5 eV apart, by our DFT code and without spin–orbit coupling. With its edges in place of HSE06's, the same defects would give an n-type limit of 2.67 eV. That can't be trusted across so large a difference, but the limits from HSE06 are probably too hopeful.", "F on Ca (3+) is left out, since it doesn't hold that charge here, and takes electrons from the valence band or from distant atoms. F on Sn (+) is left out, since it gave no energy, so a limit may in truth lie deeper in the gap. Whether a defect holds a charge was tested only in PBEsol or r²SCAN, so a state that is left out might be held with the Fermi level between r²SCAN's band edge and HSE06's. One of the runs for each of F on Sn (3+), F on Sn (−, spin 1) and F on Sn (5−) gave no usable energy, so a cheaper form may have been missed.", "Another form of this crystal is 2 meV per atom lower, so this one may be unstable to a distortion that this supercell can't hold."]}, "run_times": {"this_property": ["Our DFT code, HSE06 single point (8 atoms, 4×4×4 k-mesh): 12 s on 16 vCPUs (AMD EPYC).", "Our DFT code, r²SCAN single point with band energies (8 atoms, 5×5×5 k-mesh, bands at 4 k-points): 5 s on 4 vCPUs (AMD EPYC).", "Our DFT code, r²SCAN DFPT Γ-point phonons, permittivity and Born charges with their ground state (8 atoms, 4×4×4 k-mesh, further k-points of its own for the field's response): 27 s on 4 vCPUs (AMD EPYC).", "pydefect, finite-size charge corrections, 100 runs: 1 to 4 s each on 4 vCPUs, summing to 3.5 min.", "Our DFT code, r²SCAN DFPT permittivity and Born charges with their ground state (8 atoms, 4×4×4 k-mesh, further k-points of its own for the field's response): 10 s on 4 vCPUs (AMD EPYC).", "Our DFT code, RPA@r²SCAN dielectric matrix at one q-point with its ground state (8 atoms, 4 k-points, 1,343 empty bands, 150 eV screening cutoff): 15 s on 16 vCPUs (AMD EPYC).", "Our DFT code, DD-RSH-CAM single point (8 atoms, 4×4×4 k-mesh): 17 s on 16 vCPUs (AMD EPYC).", "Its runs, timed or not, include those on the perfect crystal, and any on an element, but not those behind its hull of competing phases."]}}